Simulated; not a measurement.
{"formula": "MnTiO3", "space_group": "R-3", "property": "the electronic and static permittivities, Born charges and optical vibrations at Γ", "method": {"name": "the dielectric response, starting from the crystal as relaxed in r²SCAN0", "program": "our DFT code", "run_in": "r²SCAN, with HSE06's ε∞", "as_run": ["A magnet's response isn't set up here in r²SCAN0, so the crystal was relaxed again in r²SCAN. Its cell is then 0.3% larger, and its gap on the k-mesh is 1.92 eV."], "in_general": "Perturbation theory gives the electronic permittivity and, except in most magnets, the Born charges. Where it can't take the ground state's functional, another stands in. Harmonic vibrations give the ions' part. Against measurements, r²SCAN's electronic permittivity was typically 5% off (HSE06's 2%), at worst 31% high or 66% low, and the top frequency 3%. Across 120 crystals, r²SCAN's static permittivity was typically 4% off below 20, and 21% above. Our DFT code gives the electrons' response and force constants. A repeat uses VASP. Our own scripts take slopes where runs give only forces or Berry phases, impose symmetry and sum rules, find the modes, and apply Gonze and Lee's formulas.", "caveats": ["Our DFT code calculated the vibrations at Γ and the Born charges in r²SCAN, from the forces and the Berry phases with atoms moved, for the relaxed crystal, in its magnetic order. Perturbation theory here doesn't take that functional with spin, so the electronic permittivity is HSE06's, on the same structure. In our tests HSE06's electronic permittivity was 5% below the measured one in MnO, and 7 to 25% below PBEsol+U's in four oxides."]}, "notes": ["A magnet's response isn't set up here in r²SCAN0, so the crystal was relaxed again in r²SCAN. Its cell is then 0.3% larger, and its gap on the k-mesh is 1.92 eV.", "Our DFT code calculated the vibrations at Γ and the Born charges in r²SCAN, from the forces and the Berry phases with atoms moved, for the relaxed crystal, in its magnetic order. Perturbation theory here doesn't take that functional with spin, so the electronic permittivity is HSE06's, on the same structure. In our tests HSE06's electronic permittivity was 5% below the measured one in MnO, and 7 to 25% below PBEsol+U's in four oxides."], "structure": {"cell": {"a": 5.107, "c": 14.226}, "sites": [["Mn", "6c", 0, 0, 0.1406], ["Ti", "6c", 0, 0, 0.3524], ["O", "18f", 0.0139, 0.3787, 0.9231]], "relaxed_in": "r²SCAN0", "starting_structure": "a measured one from the Crystallography Open Database"}, "values": {"electronic_permittivity": "5.16 (in HSE06, on the structure from r²SCAN)", "static_permittivity": 22.1, "refractive_index": "2.272 (in HSE06, on the structure from r²SCAN)", "birefringence": "0.174 (in HSE06, on the structure from r²SCAN)", "lowest_optical_vibration_at_Γ_in_cm⁻¹": "163 (in r²SCAN)", "highest_vibration_at_Γ_without_the_longitudinal_shift_in_cm⁻¹": "667 (in r²SCAN)", "highest_vibration_at_Γ_with_the_longitudinal_shift_in_cm⁻¹": 769}, "notes_on_the_results": {"notes": ["Electronic permittivity ε∞, with the ions held: 5.42 in the plane of a and b and 4.64 along c, with a mean of 5.16. Well below the gap and above the vibrations, the mean gives a refractive index of 2.272, and the birefringence is 0.174, with the lower index for a field along c.", "Born charges in e, as means over directions: Mn +2.62, Ti +5.08 (principal values +3.64, +5.80 and +5.80), O −2.57 (principal values −3.81, −2.50 and −1.39).", "Static permittivity, with the ions free and the cell held: 24.8 in the plane of a and b and 16.7 along c, with a mean of 22.1. Of the 16.9 that the ions add to the mean, 7.13 comes from the vibration at 283 cm⁻¹ (kinetic energy 72% O and 23% Ti), 2.92 from that at 222 cm⁻¹ (54% Mn and 43% O) and 2.25 from that at 405 cm⁻¹ (92% O). The lowest vibration that adds 0.1 or more is at 210 cm⁻¹ (58% Mn, 25% Ti and 17% O), and adds 1.61. The polar vibrations' mean frequency, weighted by what each adds and taken over inverse squares, is 284 cm⁻¹.", "Optical vibrations at Γ, without the longitudinal shift, run from 163 to 667 cm⁻¹, and number 27. The lowest one's kinetic energy is 89% Mn and 10% Ti, and the highest one's 95% O. With the field that a long polar wave brings, the highest frequency in any direction is 769 cm⁻¹, and that vibration's kinetic energy is 68% O and 29% Ti.", "For comparison, the crystal was relaxed again and calculated wholly in PBEsol, with a U of 3.9 eV on Mn. Its volume there is 0.9% larger. That gives a mean electronic permittivity of 5.94 and a static one of 23.1, with the lowest vibration at 160 cm⁻¹."]}, "run_times": {"this_calculation": ["Our DFT code, r²SCAN single point (10 atoms, 98 k-points, spin-polarised): 14 s on 4 vCPUs (Intel Xeon).", "Our DFT code, r²SCAN single point (10 atoms, 432 k-points, spin-polarised): 17 s on 16 vCPUs (AMD EPYC).", "Our DFT code, r²SCAN relaxation (10 atoms, 98 k-points, spin-polarised, 6 steps): 34 s on 16 vCPUs (Intel Xeon).", "Our DFT code, r²SCAN single point with band energies, 3 runs (10 atoms, 432 k-points, spin-polarised): from 18 s (bands at 60 k-points) to 27 s (bands at 92 k-points) on 16 vCPUs, summing to 67 s.", "Our DFT code, r²SCAN finite-difference Γ-point phonons with their ground state (10 atoms, 162 k-points, spin-polarised): 6.8 min on 16 vCPUs (Intel Xeon).", "Our DFT code, r²SCAN single point with Berry-phase polarisation (10 atoms, 6×6×6 k-mesh, spin-polarised): 59 s on 4 vCPUs (Intel Xeon).", "Our DFT code, r²SCAN single point with Berry-phase polarisation, 10 runs (10 atoms, 6×6×6 k-mesh, spin-polarised): 31 to 52 s each on 16 vCPUs, summing to 7.4 min.", "Our DFT code, HSE06 single point (10 atoms, 50 k-points, spin-polarised): 49 s on 16 vCPUs (AMD EPYC).", "Our DFT code, HSE06 DFPT permittivity and Born charges with their ground state (10 atoms, 50 k-points, spin-polarised): 5.1 min on 16 vCPUs (AMD EPYC).", "Our DFT code, PBEsol+U single point, 2 runs (10 atoms, spin-polarised): 13 s (98 k-points) and 48 s (432 k-points) on 4 vCPUs (Intel Xeon).", "Our DFT code, PBEsol+U relaxation (10 atoms, 98 k-points, spin-polarised, 6 steps): 45 s on 4 vCPUs (Intel Xeon).", "Our DFT code, PBEsol+U single point with band energies (10 atoms, 432 k-points, bands at 92 k-points, spin-polarised): 17 s on 16 vCPUs (AMD EPYC).", "Our DFT code, PBEsol+U single point with band energies, 2 runs (10 atoms, 432 k-points, spin-polarised): 52 s (bands at 37 k-points) and 59 s (bands at 52 k-points) on 4 vCPUs (Intel Xeon).", "Our DFT code, PBEsol+U DFPT Γ-point phonons, permittivity and Born charges with their ground state (10 atoms, 162 k-points, spin-polarised): 4.1 min on 16 vCPUs (Intel Xeon).", "Together these used 7.4 vCPU-hours."]}}